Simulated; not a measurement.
{"formula": "MnSe2", "space_group": "Pa-3", "property": "a calculation that gave no result", "of": "a U for most anions' p and metals' d shells, and the gap", "method": {"name": "ACBN0, starting from the crystal as relaxed in r²SCAN", "program": "The DFT code for the ground state", "in_general": "ACBN0 gives most anions' p shells and most metals' filled or filling d shells a U, from their Hartree–Fock energy, self-consistently in PBEsol without spin–orbit coupling. Its orbitals aren't orthogonalised, which can change gaps by 1 eV. A magnet starts from its ground state's order, and its orbitals' states aren't searched. On 67 crystals, four magnetic, our tests missed measured gaps by 0.5 eV on average, and by up to 2.4. Our own scripts read the gaps from them."}, "notes": ["Its times may leave out other runs that it had begun."], "structure": {"cell": {"a": 6.407}, "sites": [["Mn", "4a", 0, 0, 0], ["Se", "8c", 0.3924, 0.3924, 0.3924]], "relaxed_in": "r²SCAN", "starting_structure": "a measured one from the Crystallography Open Database"}, "notes_on_the_results": {"notes": ["For this cell Octopus would need more memory than a run is given here."]}}